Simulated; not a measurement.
{"formula": "Ta2Pt3Se8", "space_group": "Pbam", "property": "point defect", "of": {"defect": "Ta vacancy"}, "method": {"name": "r²SCAN supercell at one k-point, searched from several starting structures in PBEsol, corrected for its size, and set against HSE06's band edges", "program": "VASP 6.6.1, with our DFT code for the band edges and the permittivity, and pydefect 0.10.1 for the correction"}, "notes": ["Charges from +3 to −5 were calculated, in a supercell of 78 atoms whose images lie 10.8 Å apart. There, at one mean-value k-point, away from Γ, VASP relaxed 69 defect structures with PBEsol, and then, with r²SCAN, the best at each charge that the defect held. A relaxation stops, often at its first step in the second functional, once it is predicted to gain under 4 meV more in the first or 8 meV in the second, and that gain is counted. One that runs out of steps may have up to 50 meV left. The size correction (after Kumagai and Oba) uses a static permittivity of 11.7 to 18.6 by axis.", "At a charge of −3 or above, the vacancy's holes can bond the anions around it in many ways. So further starting structures brought those anions together, or moved one towards the empty site. The most promising new structures, if any, were also relaxed in r²SCAN, and count where it finds them clearly lower. A still lower one isn't ruled out."], "caution": "Some of these results are doubtful; see the notes after them.", "structure": {"cell": {"a": 11.07, "b": 15.297, "c": 3.587}, "sites": [["Pt", "2a", 0, 0, 0], ["Pt", "4g", 0.1441, 0.2778, 0], ["Ta", "4h", 0.2006, 0.8749, 0.5], ["Se", "4g", 0.0308, 0.8418, 0], ["Se", "4g", 0.2216, 0.9996, 0], ["Se", "4h", 0.0667, 0.3747, 0.5], ["Se", "4h", 0.2347, 0.7085, 0.5]], "relaxed_in": "r²SCAN", "starting_structure": "a calculated one from the Materials Project"}, "values": {"host_band_gap_eV": 1.17, "stable_charges": [1, 0, -1], "transition_levels": [{"charges": "+1/0", "above_valence_band_eV": 0.35, "below_conduction_band_eV": 0.82}, {"charges": "0/-1", "above_valence_band_eV": 0.69, "below_conduction_band_eV": 0.48}], "formation_energy_with_fermi_level_at_valence_band_top_eV": {"+1": 2.93, "0": 3.28, "-1": 3.97, "-2": 5.17, "-3": 6.59, "-4": 8.12}, "formation_energy_with_fermi_level_in_mid_gap_eV": 3.28, "growth_for_these_energies": {"favours_the_defect": "most", "chemical_potentials_from_elements_at_0_K_eV": {"Ta": -2.57}, "in_equilibrium_with": ["solid PtSe₂ from the Materials Project", "solid Ta₂PtSe₆ (structure by analogy)"]}, "opposite_growth": {"chemical_potentials_from_elements_at_0_K_eV": {"Ta": -1.59}, "in_equilibrium_with": ["solid TaPt₃ from the Materials Project", "solid TaSe₂ from the Materials Project"], "adds_to_formation_energy_eV": 0.97}, "unpaired_electrons": {"+1": 0, "0": 1, "-1": 0}, "capture_of_a_carrier": {"charge_before": -1, "captures": "hole", "zero_phonon_line_eV": 0.69, "relaxation_energy_eV": 0.09, "mean_phonon_energy_meV": null, "huang_rhys_factor": null, "classical_barrier_to_nonradiative_capture_eV": null, "emission_peak_if_radiative_eV": 0.6, "emission_width_at_300_K_eV": 0.16}}, "ground_state": {"method": "r²SCAN", "program": "our DFT code", "energy_above_hull_meV_per_atom": 0, "magnetic_order": "none"}, "notes_on_the_results": {"notes": ["Aligned by the mean electrostatic potential, HSE06's valence-band top lies 0.25 eV below r²SCAN's, and its conduction-band bottom 0.06 eV above r²SCAN's, whose gap is 0.86 eV with the supercell's settings. These values leave out spin–orbit coupling, which narrows the ground state's gap by 0.05 eV. Unless it is said below, a deep level stays put while those edges move, so its depth changes by that edge's shift.", "At a charge of −1, one Pt atom nearby moves 1.0 Å towards the site, and then has 4 Se at 2.41 to 2.50 Å and 1 Ta at 2.87 Å, and 4 atoms have between them formed 2 Se–Se bonds of 2.56 to 2.59 Å. At a charge of 0, with one unpaired electron and 44% of the atoms' spin on one Se, one Pt atom nearby moves 1.0 Å towards the site, and then has 4 Se at 2.42 to 2.53 Å and 1 Ta at 2.85 Å, and 4 atoms have between them formed 2 Se–Se bonds of 2.56 Å. At a charge of +1, one Pt atom nearby moves 1.6 Å towards the site, and then has 6 Se at 2.44 to 2.62 Å and 1 Ta at 2.72 Å, and 4 atoms have between them formed 2 Se–Se bonds of 2.52 to 2.59 Å.", "At a charge of −1 the defect can capture a hole from the valence-band top, which frees 0.69 eV. The atoms then move, by 3.0 amu^½ Å in mass-weighted distance, and give 0.09 eV to phonons, so the emission peaks at 0.60 eV. Of that relaxation, 0.02 eV is the correction for the cell's size, mostly for the ions' polarisation beyond it. The motion and its forces are only those within the cell. They relax too little within the cell for the phonons' energy to be told from noise, but by a classical estimate the band is 0.16 eV wide at half its height at 300 K. As it came, that energy is 18 meV, for a Huang–Rhys factor of 4.9, which is only for information. The two states' parabolas cross 1.0 eV up, which is the classical barrier to capture without light. Any error in HSE06's gap passes into these energies. With so little relaxation the barrier can't be told from noise either. In our tests in GaN, this method's emission peaks were 0.15 to 0.9 eV too low.", "These numbers aren't settled, and are only for information. With the Fermi level at the valence-band top, the formation energy came out at 4.28 eV at a charge of +3.", "With the Fermi level at the valence-band top, the formation energy is 9.93 eV at a charge of −5. By these runs that charge is never stable, and in a larger cell the defect may not keep it.", "The size correction reaches 1.9 eV, so the energy at a charge of −4 is less sure. Only the nearest neighbours are listed, so longer bonds may be left out.", "The remaining notes are on the crystal's structure and ground state.", "At its size, the gap in r²SCAN is typically 20 to 40% too narrow, by our tests, and can be under half the real one."], "on_the_method": {"known_error": "This sort of defect wasn't checked systematically, but donors' levels deeper than 0.1 eV were 0.4 eV from measured ones on average, and anion vacancies' 0.6 eV; formation energies were 0.5 eV off for Schottky and Frenkel pairs, nearly all in halides, and a like calculation of neutral oxygen vacancies was 0.8 eV off."}}, "run_times": {"this_property": ["Our DFT code, r²SCAN single point (26 atoms, 20 k-points): 24 s on 4 vCPUs (AMD EPYC).", "Our DFT code, HSE06 single point with band energies (26 atoms, 24 k-points, bands at 2 k-points): 5.2 min on 32 vCPUs (AMD EPYC).", "Our DFT code, HSE06 single point (26 atoms, 24 k-points): 4.2 min on 32 vCPUs (AMD EPYC).", "Our DFT code, r²SCAN single point with band energies (26 atoms, 32 k-points, bands at 4 k-points): 42 s on 4 vCPUs (AMD EPYC).", "Our DFT code, r²SCAN DFPT Γ-point phonons, permittivity and Born charges with their ground state (26 atoms, 40 k-points, further k-points of its own for the field's response): 15 s on one H100 GPU.", "pydefect, finite-size charge corrections, 89 runs: 2 to 4 s each on 4 vCPUs, summing to 3.5 min.", "Its runs, timed or not, include those on the perfect crystal, and any on an element, but not those behind its hull of competing phases."]}}